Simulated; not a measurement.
{"formula": "Cu13Zn3", "space_group": "P-6m2", "property": "plasma frequency and Fermi velocity", "method": {"name": "r²SCAN", "program": "The DFT code and BoltzTraP2 26.3.1", "known_error": "In our tests on 28 metals, its plasma frequencies missed the measured ones by 13% in the median and were mostly too high, most of all in the magnets Fe and FeSn, at 1.7 and 2.6 times the measured."}, "notes": ["BoltzTraP2 interpolated the bands from 4131 irreducible k-points. The sums over the Fermi surface are at 300 K, without spin–orbit coupling. The plasma frequency is Drude's, unscreened. All electrons are taken to have one mean free path λ, which isn't calculated. Correlations that make electrons heavier are left out."], "values": {"plasma_frequency_eV": 7.65, "rms_fermi_velocity_1e5_m_per_s": 9.91, "resistivity_times_mean_free_path_1e-16_ohm_m2": 8.69, "lowest_plasma_frequency_eV": 7.55, "highest_plasma_frequency_eV": 7.86, "resistivity_times_mean_free_path_along_best_axis_1e-16_ohm_m2": 8.37, "resistivity_times_mean_free_path_along_worst_axis_1e-16_ohm_m2": 8.86}, "structure": {"cell": {"a": 5.116, "c": 8.318}, "sites": [["Cu", "1a", 0, 0, 0], ["Cu", "3j", 0.4982, 0.5018, 0], ["Cu", "3k", 0.8351, 0.1649, 0.5], ["Cu", "6n", 0.1661, 0.8339, 0.2487], ["Zn", "1d", "1/3", "2/3", 0.5], ["Zn", "2i", "2/3", "1/3", 0.2495]], "relaxed_in": "r²SCAN", "starting_structure": "a calculated one from the Alexandria database"}, "ground_state": {"method": "r²SCAN", "program": "dft", "energy_above_hull_meV_per_atom": 2, "magnetic_order": "none"}, "notes_on_the_results": {"notes": ["The plasma frequency is 7.55 eV in the ab plane and 7.86 along c, with a root mean square of 7.65. On their own k-mesh, these sums have 0.27 states per eV and atom at the Fermi level.", "The resistivity times λ is 8.86 × 10⁻¹⁶ Ω m² in the ab plane and 8.37 along c, with a harmonic mean of 8.69."]}, "run_times": {"this_property": ["r²SCAN single point with band energies, 21 runs (16 atoms, 320 k-points): from 14 s (bands at 48 k-points) to 2.3 min (bands at 508 k-points) on 16 vCPUs, summing to 26 min.", "BoltzTraP2, band interpolation and Boltzmann transport, 5 runs (16 atoms, 7 bands): from 12 s (105 irreducible k-points) to 26 s (1,524 irreducible k-points) on 4 vCPUs (AMD EPYC), summing to 89 s.", "BoltzTraP2, band interpolation and Boltzmann transport (16 atoms, 7 bands, 4,131 irreducible k-points): 2.4 min on 32 vCPUs (AMD EPYC).", "Together these used 8.4 vCPU-hours."]}}